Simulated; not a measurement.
{"formula": "Pt2Al3", "space_group": "P-3m1", "property": "relaxed structure and ground state", "method": {"name": "BLYP", "program": "dft", "in_general": "The crystal is relaxed with density functional theory in a plane-wave PAW code, using BLYP, a GGA functional, with spin. DFT starts from a learned potential's guess (PET-MAD or PET-OMat) where that lies near the starting structure, and from the starting structure too where the guess goes far. A few collinear magnetic orders are tried wherever a moment survives, and the relaxation keeps the starting symmetry unless such an order lowers it. All this is at 0 K, for perfectly ordered crystals, without zero-point energy, spin–orbit coupling, a Hubbard U or long-range dispersion forces."}, "structure": {"cell": {"a": 4.277, "c": 5.337}, "sites": [["Pt", "2d", "1/3", "2/3", 0.1757], ["Al", "1a", 0, 0, 0], ["Al", "2d", "1/3", "2/3", 0.6484]], "relaxed_in": "BLYP", "starting_structure": "a calculated one from the Materials Project", "before_relaxation": {"space_group": "P-3m1", "cell": {"a": 4.207, "c": 5.189}, "sites": [["Pt", "2d", "1/3", "2/3", 0.1661], ["Al", "1a", 0, 0, 0], ["Al", "2d", "1/3", "2/3", 0.6468]]}}, "values": {"volume_Å3_per_atom": 16.91, "density_g_per_cm3": 9.25, "formation_energy_eV_per_atom": -1.098, "band_gap_eV": 0.0, "magnetic_order": "none"}, "notes_on_the_results": {"notes": ["Relaxed Pt₂Al₃: space group P-3m1, 5 atoms in the primitive cell, 16.91 Å³ per atom, 9.25 g/cm³", "Neighbours: Pt has 8 Al (1 at 2.52, 6 at 2.64 and 1 at 2.81 Å). Al1 has 6 Pt at 2.64 Å and 6 Al at 3.10 Å. Al2 has 5 Pt (1 at 2.52, 3 at 2.64 and 1 at 2.81 Å) and 6 Al (3 at 2.93 and 3 at 3.10 Å). The shortest Pt–Pt distance is 3.10 Å.", "Formation energy: −1.098 eV per atom, from fcc Pt (space group Fm-3m) and fcc Al (space group Fm-3m).", "Magnetism: no moments. No lower state came from starting with parallel spins.", "Band gap (BLYP): none, so it is a metal. The density of states at the Fermi level, averaged over about 0.1 eV, is 0.18 per eV per atom."]}, "run_times": {"this_calculation": ["BLYP single point, 5 runs (5 atoms): from 2 s (144 k-points, spin-polarised) to 5 s (1,152 k-points) on 4 vCPUs (AMD EPYC), summing to 18 s.", "BLYP relaxation (5 atoms, 525 k-points, 6 steps): 6 s on 4 vCPUs (AMD EPYC).", "BLYP single point with band energies (5 atoms, 486 k-points, bands at 250 k-points): 7 s on 4 vCPUs (AMD EPYC).", "Together these used 2.1 vCPU-minutes."]}}